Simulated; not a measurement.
{"material": "amorphous C₄₈H₂₇B₂₅ at 2.213 g/cm³", "nominal_atomic_percent": {"B": 25.0, "C": 48.0, "H": 27.0}, "how_its_cells_were_made": "Learned potentials (NEPs) cooled 6 melts of about 123 atoms (starting temperature 3500 to 4000 K) at 33 to 560 K/ps, at the stated density. Of several coolings of each, the amorphous one of lowest energy was annealed by the learned potential PET-MAD. The amorphous ones were 6 from NEP89. VASP, in r²SCAN+rVV10 without spin, then relaxed each glass's atoms at 0 K. Springs hindered gas molecules from forming while it was hot. The density is an input. So fast a quench leaves far more dangling bonds than a real film has, and the composition may really crystallise or unmix.", "cell": "Number 2 of 6. One cell's values scatter about the glass's.", "atoms_in_the_cell": {"B": 31, "C": 59, "H": 33}, "structure": {"method": "A learned potential's quench, last relaxed in r²SCAN+rVV10 by our DFT code.", "cubic_cell_side_angstrom": 9.315, "positions_angstrom": {"B": [[2.87, 5.11, 1.03], [2.35, 8.15, 3.98], [7.73, 1.26, 6.31], [6.53, 0.65, 7.55], [6.99, 7.91, 1.62], [3.92, 4.41, 4.74], [8.91, 7.9, 4.06], [0.07, 9.18, 2.64], [7.72, 8.78, 2.89], [9.24, 5.21, 1.66], [3.9, 3.39, 2.34], [5.9, 1.91, 0.85], [3.6, 0.94, 7.18], [3.27, 5.15, 8.41], [4.36, 7.96, 5.23], [1.35, 1.13, 8.72], [7.37, 6.28, 1.94], [6.02, 8.45, 3.0], [3.03, 6.48, 4.31], [1.68, 9.25, 6.3], [5.11, 0.52, 3.49], [1.0, 3.15, 3.67], [7.35, 4.56, 2.66], [9.14, 2.8, 8.1], [7.65, 5.06, 6.92], [5.37, 3.94, 7.62], [1.71, 3.44, 0.91], [6.43, 6.12, 4.08], [8.28, 9.07, 1.18], [1.46, 2.12, 6.16], [1.51, 0.59, 4.67]], "C": [[8.3, 2.69, 5.89], [0.42, 8.46, 1.14], [0.94, 8.69, 3.92], [7.58, 6.46, 6.45], [2.89, 7.58, 5.36], [7.31, 3.9, 5.93], [2.17, 7.29, 7.89], [9.11, 2.67, 2.78], [7.77, 8.19, 5.27], [2.53, 5.02, 4.52], [3.84, 4.12, 7.4], [5.88, 9.23, 6.28], [8.2, 7.68, 6.58], [6.23, 4.73, 8.63], [2.59, 8.09, 9.08], [6.12, 5.31, 1.78], [9.0, 1.4, 8.68], [7.37, 2.34, 1.18], [1.75, 5.98, 8.14], [0.13, 1.47, 2.05], [4.2, 0.98, 4.67], [4.73, 8.06, 3.67], [2.5, 4.0, 2.15], [5.69, 1.2, 8.78], [0.75, 5.68, 2.88], [8.38, 0.5, 7.64], [6.65, 6.97, 5.39], [6.73, 0.48, 3.82], [7.91, 3.21, 2.3], [2.92, 1.37, 4.13], [8.83, 4.05, 8.83], [2.22, 2.25, 0.13], [9.09, 6.29, 3.89], [7.06, 0.2, 5.28], [5.88, 3.54, 6.25], [4.54, 0.65, 5.98], [1.71, 5.31, 0.1], [5.55, 7.71, 6.16], [5.6, 5.13, 3.11], [2.05, 1.08, 7.19], [1.67, 4.55, 3.36], [1.9, 7.71, 6.5], [4.5, 2.59, 1.14], [4.19, 0.91, 8.64], [5.54, 5.09, 0.47], [1.57, 9.09, 0.36], [0.52, 4.42, 0.49], [3.98, 8.76, 9.11], [7.75, 4.95, 8.5], [7.77, 5.84, 3.43], [4.65, 4.58, 6.11], [4.75, 3.95, 3.51], [4.16, 5.62, 0.3], [8.67, 8.46, 7.63], [3.53, 1.94, 0.22], [1.74, 2.16, 4.65], [0.28, 3.04, 6.63], [3.5, 7.44, 3.1], [8.44, 1.29, 0.83]], "H": [[3.43, 7.2, 2.06], [5.51, 3.22, 3.83], [2.63, 7.34, 0.55], [2.95, 1.38, 3.04], [4.86, 0.92, 2.41], [8.41, 6.08, 1.16], [7.36, 4.31, 4.92], [3.22, 3.27, 7.12], [5.72, 2.28, 8.43], [4.25, 8.77, 0.85], [1.05, 7.12, 6.16], [7.03, 1.45, 3.41], [7.29, 8.33, 0.46], [5.51, 2.65, 5.76], [4.72, 8.16, 8.59], [4.8, 3.55, 0.63], [6.7, 1.78, 6.93], [1.97, 5.04, 5.46], [4.95, 5.62, 6.2], [4.3, 6.69, 0.39], [1.42, 6.46, 2.51], [7.94, 5.95, 8.89], [5.77, 8.19, 1.55], [1.2, 5.51, 7.33], [2.22, 0.17, 1.16], [8.55, 2.55, 4.83], [9.31, 5.91, 4.9], [0.54, 4.08, 6.38], [7.34, 3.03, 0.32], [9.19, 8.0, 8.46], [0.5, 7.39, 1.21], [5.34, 7.26, 7.13], [1.2, 1.45, 1.82]]}}, "density": {"method": "It's an input.", "g_per_cm3": 2.21}, "pressure": {"method": "The static pressure at that density, in r²SCAN+rVV10 by our DFT code.", "known_error": "It was within 1.5 GPa of VASP's in 19 films. It depends on the quench, and isn't a prediction of a deposited film's stress.", "gpa": 8.8}, "thermal_conductivity": {"method": "Calculated by the harmonic theory of Allen and Feldman, in r²SCAN+rVV10 without spin, by our plane-wave PAW DFT code. That relaxed the cell's atoms again at its volume, to 0.003 eV/Å, and found its force constants by perturbation theory, at 500 eV and the k-point (¼, ¼, ¼). They were interpolated to 4×4×4 wavevectors, with the long-ranged forces of the Born charges. A mode's diffusivity sums its couplings to the others by the heat flux, and we gave that sum's delta function a Gaussian's standard deviation of 2.5 meV, which is four spacings of the lower half of the modes. The modes have Bose–Einstein statistics, and the structure is frozen at every temperature. Anharmonicity, the long free paths of sound waves, any electrons' heat and a film's interfaces are left out.", "known_error": "It failed its check, and can read far too low. For 17 films of silicon nitride, silicon and carbon at room temperature, it gave a median 0.7 of the measured value, and 0.4 to 1.0 for eight in ten. It told them apart no better than one constant does. Hydrogenated silicon came out at a third of the measured value, and a bulk diamond-like carbon at under a tenth. Three carbon films read 0.8 to 1.5 at room temperature, and 0.4 to 0.9 at 100 K.", "cautions": ["Some of these results are doubtful; see the notes after them."], "at_300_k_w_per_m_k": 1.41, "along_x_y_and_z_at_300_k_w_per_m_k": [1.55, 1.31, 1.38], "by_temperature_w_per_m_k": {"100 K": 0.417, "150 K": 0.717, "200 K": 0.99, "250 K": 1.22, "300 K": 1.41, "400 K": 1.69, "500 K": 1.87, "600 K": 1.99}, "notes_on_the_results": {"cautions": ["In this cell, halving or doubling the Gaussian changes the value at 100 K by 19%."]}}, "dielectric_response": {"method": "Perturbation theory in r²SCAN+rVV10 by our DFT code, on a shifted 2×2×2 mesh, with the ions' part from the harmonic modes at Γ. One soft mode can dominate that part in a cell.", "known_error": "These weren't checked against measurements, and defect levels in a quenched cell's gap can inflate them. In 16 cells the electronic constant was a median 7% above that of a method in VASP, and the static one 11%.", "electronic_dielectric_constant": 9.88, "static_dielectric_constant": 14.9, "mean_born_charges_e": {"B": 0.9, "C": -0.46, "H": -0.02}}, "run_times": ["r²SCAN+rVV10 relaxation, perturbation theory with a field and Allen–Feldman sums in our DFT code (123 atoms): 532 s on 16 vCPUs (AMD EPYC)."]}